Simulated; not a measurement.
{"material": "amorphous Hf oxynitride with 49% N", "nominal_atomic_percent": {"Hf": 38.37, "N": 30.2, "O": 31.43}, "how_its_cells_were_made": "The learned potential PET-MAD-S 1.6 cooled 6 melts of about 99 atoms (starting temperature 4400 to 4500 K) at 98 to 99 K/ps, with its pressure corrected to DFT's, to 45% of their starting temperature, and then to 300 K in a few ps. VASP, in r²SCAN+rVV10 without spin, then relaxed each glass's atoms and volume at 0 K. Springs kept the hot anions from pairing. So fast a quench leaves more disorder than a real glass has, and the composition may really crystallise or unmix.", "cell": "Number 3 of 6. One cell's values scatter about the glass's.", "atoms_in_the_cell": {"Hf": 38, "N": 30, "O": 31}, "structure": {"method": "A learned potential's quench, last relaxed in r²SCAN+rVV10 by our DFT code.", "cubic_cell_side_angstrom": 10.786, "positions_angstrom": {"Hf": [[9.62, 3.42, 10.72], [8.8, 3.79, 6.22], [2.38, 10.72, 2.06], [9.9, 8.62, 1.26], [0.93, 6.32, 6.53], [7.17, 0.22, 3.72], [9.44, 5.99, 8.8], [8.21, 9.01, 9.34], [1.89, 8.15, 9.13], [4.32, 10.57, 4.38], [9.14, 1.18, 8.05], [3.89, 4.37, 7.44], [4.68, 2.69, 1.57], [5.0, 9.06, 10.33], [7.57, 6.32, 0.85], [6.46, 6.74, 7.46], [3.61, 1.39, 8.74], [1.74, 10.28, 6.8], [0.67, 3.3, 7.83], [4.29, 5.76, 0.12], [6.72, 7.97, 4.18], [6.68, 3.73, 9.2], [10.14, 0.04, 3.9], [9.31, 6.23, 3.73], [7.88, 0.68, 0.73], [3.81, 7.73, 5.66], [5.77, 9.95, 7.12], [1.04, 8.17, 4.0], [5.96, 2.37, 6.22], [7.51, 3.23, 3.02], [4.18, 8.05, 2.31], [0.4, 10.78, 9.94], [2.58, 2.52, 4.89], [10.6, 2.99, 3.09], [1.84, 3.06, 0.11], [5.51, 5.06, 4.65], [1.73, 5.39, 2.35], [9.5, 8.94, 6.45]], "N": [[8.56, 7.58, 7.77], [0.38, 3.98, 1.4], [5.66, 7.17, 0.74], [3.49, 1.36, 3.27], [3.74, 9.7, 0.99], [9.35, 10.27, 10.65], [0.38, 9.82, 5.3], [0.12, 6.94, 2.54], [3.81, 9.88, 6.26], [2.32, 1.58, 6.78], [10.09, 2.24, 6.64], [6.53, 1.57, 2.19], [10.3, 7.26, 5.29], [2.97, 6.7, 1.46], [7.03, 3.58, 4.99], [6.04, 0.54, 5.47], [8.9, 7.48, 10.61], [4.7, 5.98, 6.45], [3.14, 4.11, 1.22], [8.25, 4.85, 10.19], [10.21, 4.92, 7.17], [10.43, 10.1, 7.99], [4.29, 3.48, 5.51], [5.79, 9.6, 3.28], [6.01, 8.26, 6.08], [2.09, 8.04, 7.0], [10.58, 1.94, 9.39], [2.94, 9.14, 3.66], [5.01, 6.93, 3.87], [5.05, 2.68, 8.1]], "O": [[3.69, 1.77, 10.76], [8.7, 10.31, 2.37], [1.3, 1.09, 0.74], [9.12, 2.37, 1.65], [0.83, 1.39, 3.7], [7.53, 4.99, 7.64], [5.23, 5.34, 8.93], [6.23, 8.31, 8.74], [0.48, 9.73, 2.54], [0.54, 6.8, 8.63], [8.83, 1.67, 4.02], [2.2, 10.29, 8.89], [2.0, 4.56, 6.75], [0.3, 4.38, 9.66], [0.79, 8.84, 10.76], [9.58, 4.25, 4.27], [1.54, 3.95, 3.89], [3.63, 7.43, 9.65], [2.56, 3.3, 8.98], [5.57, 4.06, 2.85], [5.67, 3.93, 0.21], [7.6, 2.51, 7.48], [7.49, 6.18, 4.92], [6.78, 9.98, 10.72], [8.18, 5.0, 2.25], [7.78, 10.37, 7.69], [8.2, 7.59, 2.55], [4.85, 10.56, 8.87], [7.9, 2.08, 10.0], [2.17, 6.6, 4.69], [8.43, 9.68, 4.86]]}}, "density": {"method": "The volume that VASP's r²SCAN+rVV10 gave after the learned potential's quench.", "known_error": "It was 4% from the measured density (root mean square) in 45 oxide glasses and dense films.", "g_per_cm3": 10.2}, "thermal_conductivity": {"method": "Calculated by the harmonic theory of Allen and Feldman, in r²SCAN+rVV10 without spin, by our plane-wave PAW DFT code. That relaxed the cell's atoms again at its volume, to 0.003 eV/Å, and found its force constants by perturbation theory, at 500 eV and Γ. They were interpolated to 4×4×4 wavevectors, with the long-ranged forces of the Born charges. A mode's diffusivity sums its couplings to the others by the heat flux, and we gave that sum's delta function a Gaussian's standard deviation of 1.1 meV, which is four spacings of the lower half of the modes. The modes have Bose–Einstein statistics, and the structure is frozen at every temperature. Anharmonicity, the long free paths of sound waves, any electrons' heat and a film's interfaces are left out.", "known_error": "It usually reads low, and it failed its check on films. For about 55 bulk oxide glasses at room temperature, it gave a median 0.8 of the measured value, and 0.65 to 1.1 for eight in ten. About a quarter of those were measured as diffusivities, which we multiplied by our own heat capacities. For 19 oxide and nitride films the median was 0.8 too, but that range was 0.5 to 1.6, and it predicted the changes between one laboratory's films no better than assuming none. In–Zn and In–Ga–Zn oxides read 0.45 to 0.75, and no oxide of Hf or Zr could be checked. Other temperatures are nearly unchecked, and the cold values can be much lower still, as Si₃N₄'s was at 100 K.", "at_300_k_w_per_m_k": 0.859, "along_x_y_and_z_at_300_k_w_per_m_k": [0.879, 0.878, 0.821], "by_temperature_w_per_m_k": {"100 K": 0.435, "150 K": 0.588, "200 K": 0.707, "250 K": 0.795, "300 K": 0.859, "400 K": 0.94, "500 K": 0.984, "600 K": 1.01}}, "dielectric_response": {"method": "Perturbation theory in r²SCAN+rVV10 by our DFT code, on a shifted 2×2×2 mesh, with the ions' part from the harmonic modes at Γ. One soft mode can dominate that part in a cell.", "known_error": "These weren't themselves checked against measurements. In 356 oxide cells both constants were a median 2% above those of a method in VASP, whose static constant erred by about 25% against measured oxides. That one was 1.6 to 1.8 times too high for five of nine films with much La or Zr, and only 0.4 to 0.6 of the four highest measured constants, those of Nb₂O₅, SrTa₂O₆, LaLuO₃ and a bismuth borate.", "electronic_dielectric_constant": 6.05, "static_dielectric_constant": 28.4, "mean_born_charges_e": {"Hf": 4.9, "N": -3.36, "O": -2.76}}, "run_times": ["r²SCAN+rVV10 relaxation, perturbation theory with a field and Allen–Feldman sums in our DFT code (99 atoms): 999 s on 16 vCPUs (AMD EPYC)."]}